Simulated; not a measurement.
{"property": "adsorption energy", "adsorbate": "triazole", "adsorbate_name": "1,2,4-triazole", "adsorbate_formula": "C2H3N3", "surface": "bare Mo(110)", "series": ["Adsorption of aromatic rings on bare Mo(110), changing the ring", "Adsorption of triazole on the close-packed faces of bare metals, changing the metal", "Adsorption of triazole on the metals, nitrides and oxides that meet in selective deposition, changing the surface"], "definition": "The energy of the slab with one adsorbate, less those of the relaxed clean slab and the free adsorbate, so that a negative one means binding. It has no zero-point, thermal or spin–orbit term.", "method": "Plane-wave PAW DFT, with a dipole correction and Gaussian smearing of 0.2 eV, extrapolated to none. r²SCAN+rVV10 relaxed the slabs at a cutoff of 570 eV with a Γ-centred 3×3 mesh. rev-vdW-DF2 and vdW-DF2 each relaxed the lowest structure and its references again, with no search of its own (so a looser form may be lower in it) and with the slab scaled to its own lattice, at 510 eV (570 for vdW-DF2). The free adsorbate is in a box, at Γ with 0.01 eV of smearing. The DFT code's cutoffs are the middle of a smooth edge, and its single points have its search for lower electronic states. The slab's runs have no spin.", "slab": "The slab was cut from the bulk crystal, with 4 atomic layers. The lowest 2 are held at the bulk's places. Its cell has 64 Mo, and one adsorbate on one side, which is 0.89 per nm².", "search": "The learned potential PET-MAD with D3 and another learned potential proposed poses from 240 starts and 48 further moves. DFT took a few steps in 10 trials, and went on to relax 2. The search was for the whole molecule, and didn't look for its reactions, whose products may lie much lower. Starts were put in contact, so a barrier may lie between the gas and a structure here.", "known_errors": "Against 16 measured energies of NH₃ and small organic molecules on Cu, Ag, Au and Pt, r²SCAN+rVV10 failed our check. It missed them by 0.22 eV on average (31% of their mean), always binding too strongly, and changes between like cases by 0.22 eV (42%). The other methods' errors in the energies were 11% in rev-vdW-DF2, 34% in vdW-DF2 and 55% in RPBE (4 cases). Against the RPA on its own structures, on Cu, Ru, Mo and TiN, r²SCAN+rVV10 bound molecules more strongly by 0.42 eV on average (44%, in 38 cases), and atoms and radicals by 0.45 eV (12%, in 17). rev-vdW-DF2 did so by 21% and 13%. In 70 random cases, two searches that were at least as thorough as this one differed by over 0.05 eV in five (by up to 1.2 eV, or about 50%), and in a sixth only one of them found a minimum with the molecule whole. So a lower structure is missed in a few per cent or more. In 25 cases, 1.3 to 2 times the area moved the energy by 0.02 eV on average (1%), and 0.19 at most. On ten metallic faces two more held layers moved CO's and O's energies by 0.06 eV on average (2%), and by 0.13 at most.", "adsorption_energy_eV": {"r²SCAN+rVV10": -2.39, "rev-vdW-DF2": -2.12, "vdW-DF2": -1.07}, "agreement": "The 3 functionals agree on the sign. They span 1.32 eV, or 55% of r²SCAN+rVV10's value.", "log10_of_the_desorption_rate_per_s": {"about": "Only an estimate, which takes the binding energy for the barrier. Its prefactor of 1e16 per second is assumed, and could be off by two or three powers of ten. Each 0.1 eV of error in the energy is about another, and r²SCAN+rVV10 mostly binds too strongly, so the true rate is probably higher, and may lie outside the range. A reaction may come first.", "150 °C": {"r²SCAN+rVV10": -12, "range_over_the_functionals": [-12, 3]}, "300 °C": {"r²SCAN+rVV10": -5, "range_over_the_functionals": [-5, 7]}}, "in_r²SCAN+rVV10": {"geometry": {"about": "A bond here is a distance within 0.4 Å of the sum of two covalent radii, or 0.3 Å with H.", "binding": "3 of its N are each bonded to 1 Mo of the surface; 1 of its C is bonded to 2 Mo of the surface.", "bonds_to_the_surface": {"adsorbate N (which had bonds to 2 C) to surface Mo": {"ang": [2.12], "bond_index_ICOBI": [0.46]}, "adsorbate N (which had bonds to 1 C and 1 N) to surface Mo": {"ang": [2.16], "bond_index_ICOBI": [0.48]}, "adsorbate N (which had bonds to 1 C, 1 H and 1 N) to surface Mo": {"ang": [2.18], "bond_index_ICOBI": [0.38]}, "adsorbate C (which had bonds to 1 H and 2 N) to surface Mo": {"ang": [2.42, 2.42], "bond_index_ICOBI": [0.31, 0.23]}}, "height_of_its_lowest_C_over_the_outermost_Mo_ang": 1.86, "its_most_changed_bonds_free_and_adsorbed_ang": {"C–N": [[1.345, 1.489], [1.318, 1.423], [1.322, 1.384], [1.359, 1.363]], "N–N": [[1.35, 1.457]], "C–H": [[1.078, 1.099], [1.078, 1.083]]}, "largest_move_in_the_slab_but_for_H_ang": {"Mo": 0.15}, "shortest_distance_to_its_periodic_images_ang": 6.89}, "parts_of_the_energy_eV": {"straining_the_slab": 0.24, "straining_the_adsorbate": 2.26, "joining_the_two_in_those_shapes": -4.89}, "rVV10's_term_within_the_whole_eV": -0.51, "bader_charges_e": {"net_on_the_adsorbate's_atoms": -1.12, "at_its_closest_bonds_before_and_after": {"adsorbate N (which had bonds to 2 C)": [-1.18, -1.12], "adsorbate N (which had bonds to 1 C and 1 N)": [-0.7, -0.77], "adsorbate N (which had bonds to 1 C, 1 H and 1 N)": [-0.85, -0.78], "adsorbate C (which had bonds to 1 H and 2 N)": [1.08, 0.26]}}, "dipole_of_the_free_adsorbate_debye": 2.85, "work_function_clean_and_covered_eV": [4.74, 4.13], "d_band_centre_of_the_clean_site_from_the_fermi_level_eV": {"Mo": -0.22}, "other_relaxed_structures": [{"binding": "2 of its C are each bonded to 1 Mo of the surface; 2 of its N are each bonded to 2 Mo of the surface; 1 of its N is bonded to 1 Mo of the surface.", "closest_bonds": ["adsorbate C (which had bonds to 1 H and 2 N) to surface Mo, 2.09 Å", "adsorbate N (which had bonds to 1 C and 1 N) to surface Mo, 2.16 Å"], "energy_from_the_same_zero_eV": -2.38}], "structure": {"about": "In Å, from the slab's nearest atom, with z along the outward normal.", "cell_ang": [[10.891, 0.0, 0.0], [-3.63, 10.268, 0.0], [0.0, 0.0, 28.0]], "adsorbate": ["C -1.33 0.31 2.11", "N -0.09 -0.26 2.10", "C -0.32 -1.62 1.77", "N -1.77 -1.88 1.99", "N -2.40 -0.57 2.06", "H -1.48 1.31 2.51", "H 0.34 -2.32 2.31", "H -1.98 -2.41 2.84"], "nearest_atoms_of_the_slab": ["Mo 0.00 0.00 0.00", "Mo -2.84 -0.01 0.03", "Mo -1.89 -2.65 -0.04", "Mo 0.87 -2.62 -0.09", "Mo -0.97 2.56 -0.12", "Mo 2.69 -0.04 -0.11", "Mo -4.63 -2.62 -0.13", "Mo -3.69 2.53 -0.11", "Mo -5.52 -0.05 -0.11", "Mo -0.98 -5.17 -0.11"]}}, "as_the_other_functionals_relaxed_it": {"rev-vdW-DF2": {"lattice_longer_by_percent": 0.1, "bond_from_its_N_to_Mo_ang": 2.12}, "vdW-DF2": {"lattice_longer_by_percent": 2.7, "bond_from_its_N_to_Mo_ang": 2.23}}, "orbital_levels_from_the_vacuum_eV": {"about": "An empty level within 1.2 eV of the vacuum is left out.", "r²SCAN+rVV10": {"free_adsorbate": {"highest_filled": -6.96}}}, "runs_below": "They are those on the slab with its adsorbate, and any that ran out of memory. The references' had like inputs, and are left out with their warnings. The first steps were stopped after six on purpose, which the DFT code can call a failure.", "run_times": ["relaxations with a learned potential, and not DFT (72 atoms): 11 s on one shared H100.", "search for poses with the learned potential PET-MAD-S 1.6.0 and D3 (72 atoms): 548 s on 16 vCPUs (AMD EPYC).", "r²SCAN+rVV10 first steps from several poses in the DFT code, 3 runs (72 atoms): 975 to 1,755 s each on 8 vCPUs (AMD EPYC).", "r²SCAN+rVV10 relaxation (72 atoms): 578 s on 8 vCPUs (AMD EPYC).", "run in the DFT code that needed more memory, 2 runs: 310 to 527 s each on 8 vCPUs (AMD EPYC).", "r²SCAN+rVV10 single point (72 atoms): 415 s on 16 vCPUs (AMD EPYC).", "r²SCAN+rVV10 single point (72 atoms): 506 s on 8 vCPUs (AMD EPYC).", "rev-vdW-DF2 relaxation (72 atoms): 308 s on 8 vCPUs (AMD EPYC).", "rev-vdW-DF2 single point (72 atoms): 107 s on 8 vCPUs (AMD EPYC).", "vdW-DF2 relaxation (72 atoms): 547 s on 8 vCPUs (AMD EPYC).", "vdW-DF2 single point (72 atoms): 89 s on 16 vCPUs (AMD EPYC)."]}